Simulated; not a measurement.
{"formula": "Ca5In4Ga", "space_group": "P4/mmm", "property": "orbital make-up of the electronic states", "method": {"name": "r²SCAN, with Löwdin's projections of the states", "program": "our DFT code", "known_error": "In our tests on 61 crystals, our DFT code and VASP agreed within 0.05 eV on a centre and 1 point on a share nine times in ten, but another choice of orbitals often changes a share by 10 to 60% of itself, and typically moves a centre by 0.1 eV, or by 0.3 for an early metal's d and 0.7 for a metal's p."}, "notes": ["Our DFT code projects the states on free atoms' orbitals, made orthogonal by Löwdin's method, and our own script averages over energy, so counts and shares are approximate.", "A shell's centre is the mean energy of the middle 80% of its filled states, over all its element's atoms, and its marks are the means around their 10% and 90% points. Its count includes its share of the bonds, so a formally empty shell has one too.", "Energies are from the Fermi level, and states are counted down to −17 eV. A shell may have gaps between its marks, so its centre is a mean and needn't be a level. Weight in a distant band can pull a mark far out, and the centre too.", "Densities of states are of both spins, and are converged to about 5%, except beside narrow peaks and in dips. Those at the Fermi level are averaged over about 0.1 eV, so beside a steep edge they take in its tail.", "The rest of the states lies in shells that aren't named, such as most elements' outer s, or in no orbital, as between the atoms. Most metals' empty p shells aren't projected on, so their neighbours' counts and shares take in part of that weight.", "The empty d shell of Ca is projected on for the shares, and not for the counts.", "The d shell of Ca is wide enough to take in part of the neighbours' states, so its weight at the Fermi level can be too high.", "These states are calculated without spin–orbit coupling, which would split In 5p."], "structure": {"cell": {"a": 3.769, "c": 19.363}, "sites": [["Ca", "1a", 0, 0, 0], ["Ca", "2g", 0, 0, 0.2042], ["Ca", "2g", 0, 0, 0.4086], ["In", "2h", 0.5, 0.5, 0.1016], ["In", "2h", 0.5, 0.5, 0.3063], ["Ga", "1d", 0.5, 0.5, 0.5]], "relaxed_in": "r²SCAN", "starting_structure": "a calculated one from the Alexandria database"}, "values": {"filled_shells": {"In 5s": {"electrons_per_atom": 1.6, "centre_eV": -5.3, "lower_mark_eV": -6.7, "upper_mark_eV": -2.4}, "In 5p": {"electrons_per_atom": 2.7, "centre_eV": -1.59, "lower_mark_eV": -4.4, "upper_mark_eV": -0.4}, "Ga 4s": {"electrons_per_atom": 1.6, "centre_eV": -5.83, "lower_mark_eV": -7.0, "upper_mark_eV": -3.1}, "Ga 4p": {"electrons_per_atom": 2.7, "centre_eV": -1.44, "lower_mark_eV": -3.9, "upper_mark_eV": -0.4}}, "states_at_the_fermi_level_per_eV_per_atom": 0.43, "mean_states_per_eV_per_atom_in_ranges_from_the_fermi_level": {"−1.5 to 0 eV": 0.6, "−0.3 to 0 eV": 0.45, "0 to 0.3 eV": 0.42, "0 to 1.5 eV": 0.46}, "shares_at_the_fermi_level_percent": {"In 5p": 44, "Ca 3d": 36, "Ga 4p": 12, "In 5s": 4, "Ga 4s": 1, "the rest": 4}, "states_at_the_fermi_level_per_eV_per_atom_of_its_element": {"Ca 3d": 0.31, "In 5s": 0.045, "In 5p": 0.47, "Ga 4s": 0.042, "Ga 4p": 0.5}}, "ground_state": {"method": "r²SCAN", "program": "our DFT code", "energy_above_hull_meV_per_atom": 19, "magnetic_order": "none"}, "notes_on_the_results": {"notes": ["Within 1.5 eV of the Fermi level the density of states, per eV and atom and averaged over about 0.1 eV, is highest (0.96) at the lower end of that range. Within 1.5 eV of the Fermi level it is lowest (0.40) at +0.40 eV."]}, "run_times": {"this_property": ["Our DFT code, r²SCAN single point with density of states, 2 runs (10 atoms, 300 k-points, 1,156-point k-mesh for the density of states): 19 to 21 s each on 16 vCPUs (AMD EPYC).", "Of these, the runs added for the analysis of the shells (methods run: r²SCAN) used 5.1 vCPU-minutes.", "Of these, the runs added for the analysis of the Fermi level (methods run: r²SCAN) used 5.6 vCPU-minutes.", "A calculation may also rest on runs that weren't added for it."]}}